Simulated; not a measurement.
{"formula": "Y2GeBr2", "space_group": "P-3m1", "property": "orbital make-up of the electronic states", "method": {"name": "r²SCAN+rVV10, with Löwdin's projections of the states", "program": "our DFT code", "known_error": "In our tests on 61 crystals, our DFT code and VASP agreed within 0.05 eV on a centre and 1 point on a share nine times in ten, but another choice of orbitals often changes a share by 10 to 60% of itself, and typically moves a centre by 0.1 eV, or by 0.3 for an early metal's d and 0.7 for a metal's p."}, "notes": ["Our DFT code projects the states on free atoms' orbitals, made orthogonal by Löwdin's method, and our own script averages over energy, so counts and shares are approximate.", "A shell's centre is the mean energy of the middle 80% of its filled states, over all its element's atoms, and its marks are the means around their 10% and 90% points. Its count includes its share of the bonds, so a formally empty shell has one too.", "Energies are from the valence-band top, and states are counted down to −17 eV. A shell may have gaps between its marks, so its centre is a mean and needn't be a level. Weight in a distant band can pull a mark far out, and the centre too.", "The shares of the highest filled and the lowest empty state are means over any states that are degenerate with them. Those within 0.3 eV can differ, since a flatter band nearby can outweigh that state.", "The rest of the states lies in shells that aren't named, such as most elements' outer s, or in no orbital, as between the atoms. Most metals' empty p shells aren't projected on, so their neighbours' counts and shares take in part of that weight.", "The d shell of Y is wide enough to take in part of the neighbours' states, so its weight in the filled states can be too high.", "These states are calculated without spin–orbit coupling, which would split Br 4p."], "caution": "The crystal's structure or ground state is in some doubt; see the notes after the results.", "values": {"filled_shells": {"Y 4d": {"electrons_per_atom": 1.8, "centre_eV": null, "lower_mark_eV": null, "upper_mark_eV": -0.5}, "Ge 4s": {"electrons_per_atom": 1.4, "centre_eV": -7.73, "lower_mark_eV": -8.2, "upper_mark_eV": -6.6}, "Ge 4p": {"electrons_per_atom": 3.3, "centre_eV": -1.28, "lower_mark_eV": -2.6, "upper_mark_eV": -0.5}, "Br 4p": {"electrons_per_atom": 5.4, "centre_eV": -4.41, "lower_mark_eV": -5.2, "upper_mark_eV": -3.7}}, "shares_within_0.3_eV_of_the_valence_band_top_percent": {"Ge 4p": 47, "Y 4d": 45, "Br 4p": 7, "the rest": 1}, "shares_within_0.3_eV_of_the_conduction_band_bottom_percent": {"Y 4d": 89, "Br 4p": 5, "Ge 4p": 3, "the rest": 3}, "shares_of_the_highest_filled_state_percent": {"Ge 4p": 47, "Y 4d": 41, "Br 4p": 11, "the rest": 1}, "shares_of_the_lowest_empty_state_percent": {"Y 4d": 93, "Br 4p": 4, "the rest": 3}}, "structure": {"cell": {"a": 4.119, "c": 9.796}, "sites": [["Y", "2d", "1/3", "2/3", 0.1621], ["Ge", "1a", 0, 0, 0], ["Br", "2d", "1/3", "2/3", 0.6594]], "relaxed_in": "r²SCAN+rVV10", "starting_structure": "a calculated one from the Alexandria database"}, "ground_state": {"method": "r²SCAN+rVV10", "program": "our DFT code", "energy_above_hull_meV_per_atom": 0, "magnetic_order": "none"}, "notes_on_the_results": {"notes": ["Part of Y 4d lies far down, among the s bands, which pull its lower mark down to −8.7 eV, and can pull its centre too, which comes out at −2.76 eV, so neither is given as a value.", "The remaining notes are on the crystal's structure and ground state.", "In r²SCAN+rVV10, a gap as narrow as this crystal's is often half the real one, or less."]}, "run_times": {"this_property": ["Our DFT code, r²SCAN+rVV10 single point with density of states (5 atoms, 192 k-points, 1,536-point k-mesh for the density of states): 4 s on 16 vCPUs (AMD EPYC)."]}}